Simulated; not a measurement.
{"material": "amorphous Hf₀.₇Ga₀.₃O₁.₈₅ on Ga₂AsP", "family": "amorphous insulators on silicon, germanium and other cubic channels", "design": {"channel": "Ga2AsP", "host": "Hf", "guest": "Ga", "share": 0.3, "nitrogen": 0}, "what": "one periodic stack of amorphous Hf₀.₇Ga₀.₃O₁.₈₅ and Ga₂AsP(001), with two interfaces", "formula": "Ga62Hf32As20O97P20", "method": "A stack is periodic, with two abrupt interfaces on Ga₂AsP(001), and has no native oxide, interlayer, hydrogen or fixed charge. Both of the channel's faces end in Ga. The insulator has just enough extra anions to take the electrons of the faces' cut bonds. The channel is an unstrained, ordered cell of eight atoms, and not a random alloy. The insulator was melted and quenched between the faces by the learned potential PET-MAD, with every mass set to 25 u, under restraints that keep the channel whole, its back bonds free of anions, the anions apart and the film unpolarised. Then r²SCAN relaxed it for up to about eight steps at one k-point, with the channel's inner planes held, and lined up the two sides by the potentials at their atoms. The insulator's edges are medians over 6 cells of the glass alone, which PET-MAD quenched and r²SCAN relaxed. They are from PBE0 with 1/ε∞ of exact exchange, in one snapshot of PET-MAD's zero-point and 300 K vibrations. The channel's edges are HSE06's at r²SCAN's lattice, with the valence edge raised as spin–orbit coupling raises r²SCAN's. The code is our DFT code, but for the channel's lattice and spin–orbit shift and the glass's ε∞, which are VASP's.", "check_against_measurements": {"summary": "This method failed its check, against internal photoemission from one group on 12 channels and photoemission from seven groups on silicon. Between channels, a change in the insulator's conduction edge over the channel's valence edge was 0.68 eV off (root mean square), where 0.5 was allowed and predicting no change gives 0.70. A change of insulator was 0.69 eV off for electrons, against 0.64, and 0.87 for holes, against 0.92. Without silica, both were about twice as far off as predicting no change. Against internal photoemission, the conduction edges of insulators other than silica lay 0.5 eV too low on silicon, on average, and 0.5 eV too high on germanium. Barriers for holes were 0.7 eV too high on average, and Al₂O₃'s and HfO₂'s on silicon 0.9 to 2.3 eV too high. Nine of the alloy channels weren't compared, SiGe among them. The channel's gap, which the barrier for electrons subtracts, is unchecked, as are the density, the permittivity and the bonds.", "properties": {}}, "caveats": ["The potential feels no long-range field, and it sets where the ions near the interface end up, and so the interface's dipole. Melting eight pairs again in r²SCAN moved their mean barriers by up to 0.7 eV, and the standard errors leave that out.", "A stack has a gap if r²SCAN gives it over 0.3 eV at its one k-point. The others are averaged in, and the mean is unsound if they are the majority.", "By our own rule, a cell is partly crystallised if its cations' strongest Bragg peak is over half a perfect crystal's. Glassy ones have 0.15 to 0.4 of it, and some lie between.", "The hybrid's gaps of these glasses can miss those of real films by about 2 eV either way. Silica's is 9.9 eV against a measured 8.9 (Afanas'ev and Stesmans, 2000)."], "this_stack": {"electron_barrier_ev": 1.098, "hole_barrier_ev": 3.055, "r2scan_gap_at_one_k_point_ev": 2.019}, "mean_of_all_stacks": {"electron_barrier_ev": 1.272, "hole_barrier_ev": 2.881, "percent_with_a_gap": 100.0}, "partly_crystallised": false, "strongest_bragg_peak_of_the_cations": 0.356, "mean_atom_of_the_channel_faces": {"bonds_to_insulator_anions": 2.0, "bonds_to_insulator_cations": 0.125, "bonds_along_the_face": 0.0, "share_with_under_four_bonds": 0.0}, "largest_force_left_ev_angstrom": 0.101, "quench_ps": 14.1, "structure_from_learned_potential": {"lattice_angstrom": [[11.115, 0.0, 0.0], [0.0, 11.115, 0.0], [0.0, 0.0, 30.605]], "sites_fractional": [["Ga", 0.0102, 0.0017, 0.4475], ["Ga", 0.2388, 0.2281, 0.4533], ["Ga", 0.9893, 0.462, 0.4638], ["Ga", 0.2634, 0.7627, 0.4513], ["Ga", 0.4961, 0.9886, 0.446], ["Ga", 0.7484, 0.2658, 0.4571], ["Ga", 0.5295, 0.5077, 0.4484], ["Ga", 0.7684, 0.7813, 0.4578], ["P", 0.125, 0.3713, 0.4132], ["As", 0.3823, 0.1336, 0.4061], ["P", 0.1287, 0.8715, 0.4061], ["As", 0.3774, 0.6205, 0.409], ["P", 0.6387, 0.3774, 0.4048], ["As", 0.8726, 0.1327, 0.4102], ["P", 0.636, 0.8765, 0.4071], ["As", 0.8863, 0.6265, 0.4178], ["Ga", 0.0033, 0.2508, 0.364], ["Ga", 0.2495, 0.002, 0.3628], ["Ga", 0.0038, 0.7461, 0.3646], ["Ga", 0.2444, 0.4996, 0.3645], ["Ga", 0.5116, 0.2575, 0.3619], ["Ga", 0.7501, 0.0064, 0.3628], ["Ga", 0.5052, 0.7499, 0.3635], ["Ga", 0.7578, 0.5093, 0.3647], ["P", 0.125, 0.125, 0.3178], ["As", 0.375, 0.375, 0.3178], ["P", 0.125, 0.625, 0.3178], ["As", 0.375, 0.875, 0.3178], ["P", 0.625, 0.125, 0.3178], ["As", 0.875, 0.375, 0.3178], ["P", 0.625, 0.625, 0.3178], ["As", 0.875, 0.875, 0.3178], ["Ga", 0.0044, 0.0, 0.2724], ["Ga", 0.2456, 0.25, 0.2724], ["Ga", 0.0044, 0.5, 0.2724], ["Ga", 0.2456, 0.75, 0.2724], ["Ga", 0.5044, 0.0, 0.2724], ["Ga", 0.7456, 0.25, 0.2724], ["Ga", 0.5044, 0.5, 0.2724], ["Ga", 0.7456, 0.75, 0.2724], ["P", 0.125, 0.375, 0.227], ["As", 0.375, 0.125, 0.227], ["P", 0.125, 0.875, 0.227], ["As", 0.375, 0.625, 0.227], ["P", 0.625, 0.375, 0.227], ["As", 0.875, 0.125, 0.227], ["P", 0.625, 0.875, 0.227], ["As", 0.875, 0.625, 0.227], ["Ga", 0.0044, 0.25, 0.1816], ["Ga", 0.2456, 0.0, 0.1816], ["Ga", 0.0044, 0.75, 0.1816], ["Ga", 0.2456, 0.5, 0.1816], ["Ga", 0.5044, 0.25, 0.1816], ["Ga", 0.7456, 0.0, 0.1816], ["Ga", 0.5044, 0.75, 0.1816], ["Ga", 0.7456, 0.5, 0.1816], ["P", 0.125, 0.125, 0.1362], ["As", 0.375, 0.375, 0.1362], ["P", 0.125, 0.625, 0.1362], ["As", 0.375, 0.875, 0.1362], ["P", 0.625, 0.125, 0.1362], ["As", 0.875, 0.375, 0.1362], ["P", 0.625, 0.625, 0.1362], ["As", 0.875, 0.875, 0.1362], ["Ga", 0.9983, 0.0055, 0.0897], ["Ga", 0.2508, 0.2436, 0.0897], ["Ga", 0.005, 0.5008, 0.0916], ["Ga", 0.2459, 0.7474, 0.0899], ["Ga", 0.5048, 0.0034, 0.0895], ["Ga", 0.7368, 0.2549, 0.0881], ["Ga", 0.4993, 0.5019, 0.0897], ["Ga", 0.7461, 0.7509, 0.0908], ["P", 0.1254, 0.373, 0.0493], ["As", 0.3817, 0.1238, 0.0385], ["P", 0.1232, 0.8753, 0.046], ["As", 0.3697, 0.6229, 0.043], ["P", 0.6061, 0.3738, 0.0405], ["As", 0.8625, 0.1274, 0.0421], ["P", 0.6206, 0.8739, 0.0459], ["As", 0.8776, 0.6253, 0.0455], ["Ga", 0.0091, 0.2507, 0.0044], ["Ga", 0.2306, 0.0062, 0.0], ["Ga", 0.9893, 0.7687, 0.0011], ["Ga", 0.256, 0.4729, 0.0006], ["Ga", 0.462, 0.2742, 0.9831], ["Ga", 0.7539, 0.9737, 0.9991], ["Ga", 0.4989, 0.7525, 0.9993], ["Ga", 0.7138, 0.5287, 0.0073], ["O", 0.8008, 0.2082, 0.8725], ["Ga", 0.3709, 0.8969, 0.5217], ["Hf", 0.3005, 0.6165, 0.7593], ["Hf", 0.6259, 0.6588, 0.5408], ["O", 0.0758, 0.2364, 0.8607], ["O", 0.5177, 0.2683, 0.5713], ["O", 0.4567, 0.7132, 0.7451], ["Hf", 0.1192, 0.4492, 0.5882], ["Hf", 0.862, 0.6928, 0.6154], ["O", 0.7466, 0.4433, 0.6589], ["O", 0.4247, 0.6517, 0.6276], ["O", 0.6975, 0.6858, 0.8157], ["O", 0.4955, 0.0126, 0.507], ["O", 0.2583, 0.7536, 0.5131], ["Hf", 0.8378, 0.3645, 0.9136], ["Hf", 0.3801, 0.315, 0.7736], ["Ga", 0.1513, 0.1326, 0.5326], ["O", 0.5084, 0.5679, 0.9006], ["O", 0.9827, 0.069, 0.8055], ["Ga", 0.4682, 0.867, 0.7254], ["O", 0.2819, 0.3865, 0.6231], ["O", 0.2737, 0.2486, 0.5125], ["Hf", 0.8974, 0.8667, 0.9113], ["O", 0.2825, 0.8247, 0.6073], ["O", 0.446, 0.1773, 0.816], ["O", 0.4177, 0.0132, 0.7461], ["O", 0.846, 0.3829, 0.485], ["O", 0.7435, 0.4738, 0.8684], ["Hf", 0.5933, 0.6002, 0.7704], ["Hf", 0.3662, 0.5513, 0.8657], ["O", 0.82, 0.2985, 0.5826], ["Hf", 0.8507, 0.6069, 0.8509], ["O", 0.549, 0.232, 0.7439], ["Ga", 0.9388, 0.1811, 0.5811], ["O", 0.1269, 0.1393, 0.9873], ["Hf", 0.115, 0.378, 0.8208], ["Ga", 0.6558, 0.5989, 0.9212], ["O", 0.2443, 0.4515, 0.7777], ["O", 0.5204, 0.4153, 0.6557], ["O", 0.2632, 0.0131, 0.55], ["O", 0.4803, 0.8525, 0.8667], ["O", 0.279, 0.5825, 0.6918], ["O", 0.2191, 0.2291, 0.7928], ["O", 0.4832, 0.9853, 0.6007], ["Ga", 0.7947, 0.1432, 0.6684], ["O", 0.0154, 0.6894, 0.6599], ["O", 0.9646, 0.5212, 0.8085], ["Hf", 0.2298, 0.0009, 0.7121], ["O", 0.6722, 0.7337, 0.6055], ["O", 0.2267, 0.6879, 0.8136], ["O", 0.6266, 0.6154, 0.4778], ["Hf", 0.6253, 0.3625, 0.71], ["O", 0.0244, 0.4745, 0.5254], ["Hf", 0.3223, 0.6577, 0.5651], ["Ga", 0.8814, 0.4409, 0.7648], ["O", 0.2667, 0.0939, 0.6495], ["O", 0.9907, 0.0189, 0.9049], ["Hf", 0.102, 0.8054, 0.8066], ["O", 0.1437, 0.547, 0.9675], ["O", 0.5884, 0.8715, 0.6832], ["Ga", 0.9505, 0.9353, 0.654], ["O", 0.3453, 0.3748, 0.965], ["O", 0.2512, 0.4896, 0.5438], ["O", 0.8713, 0.8713, 0.9787], ["Ga", 0.9102, 0.4189, 0.667], ["O", 0.0254, 0.7567, 0.941], ["O", 0.4893, 0.4581, 0.742], ["O", 0.7216, 0.2635, 0.9479], ["O", 0.1823, 0.6141, 0.6076], ["O", 0.3132, 0.2879, 0.7127], ["O", 0.6223, 0.0486, 0.8479], ["Hf", 0.6449, 0.3573, 0.6107], ["O", 0.9162, 0.091, 0.6313], ["O", 0.9872, 0.2806, 0.9442], ["O", 0.0975, 0.1439, 0.7097], ["O", 0.1053, 0.908, 0.6731], ["O", 0.0935, 0.2488, 0.5749], ["O", 0.6322, 0.9026, 0.7762], ["Hf", 0.6466, 0.8495, 0.8452], ["O", 0.4409, 0.59, 0.8099], ["O", 0.9775, 0.31, 0.7771], ["O", 0.8139, 0.9281, 0.8538], ["O", 0.9775, 0.0655, 0.5403], ["Ga", 0.8307, 0.0857, 0.8334], ["O", 0.4201, 0.8386, 0.9584], ["O", 0.1889, 0.9133, 0.8503], ["Hf", 0.9412, 0.1517, 0.747], ["O", 0.3264, 0.8566, 0.6892], ["O", 0.6553, 0.2148, 0.6551], ["O", 0.9378, 0.513, 0.6068], ["Hf", 0.2028, 0.2587, 0.6664], ["O", 0.6726, 0.4801, 0.5639], ["Hf", 0.8536, 0.923, 0.5408], ["Hf", 0.5191, 0.8127, 0.6245], ["Ga", 0.9896, 0.6765, 0.7197], ["Ga", 0.3967, 0.2268, 0.8728], ["O", 0.9151, 0.7869, 0.7556], ["Hf", 0.7542, 0.8381, 0.7253], ["Hf", 0.1594, 0.0854, 0.8253], ["O", 0.9416, 0.5172, 0.7159], ["O", 0.4652, 0.5512, 0.5479], ["Hf", 0.5739, 0.0856, 0.7835], ["O", 0.7634, 0.4964, 0.9514], ["O", 0.146, 0.7168, 0.7375], ["O", 0.8495, 0.0206, 0.7063], ["O", 0.717, 0.9922, 0.9394], ["O", 0.6718, 0.1851, 0.5002], ["O", 0.9863, 0.7478, 0.8567], ["O", 0.4913, 0.2014, 0.9225], ["Hf", 0.1043, 0.6096, 0.9121], ["O", 0.717, 0.4488, 0.7596], ["O", 0.9511, 0.5197, 0.8978], ["Hf", 0.1983, 0.7349, 0.6602], ["O", 0.1634, 0.9604, 0.7701], ["O", 0.1258, 0.1071, 0.4724], ["O", 0.8537, 0.2724, 0.7032], ["O", 0.7491, 0.7324, 0.8957], ["O", 0.7144, 0.8176, 0.5139], ["O", 0.4492, 0.3894, 0.478], ["O", 0.3733, 0.8838, 0.4606], ["O", 0.8239, 0.6416, 0.5506], ["Hf", 0.8504, 0.461, 0.5475], ["Hf", 0.6624, 0.1371, 0.9095], ["O", 0.7358, 0.0266, 0.5699], ["O", 0.9367, 0.8429, 0.5916], ["Hf", 0.3299, 0.8612, 0.9044], ["O", 0.2241, 0.9795, 0.9407], ["O", 0.6202, 0.6515, 0.9792], ["O", 0.2713, 0.6925, 0.9], ["O", 0.0584, 0.3617, 0.6503], ["O", 0.2642, 0.1303, 0.8805], ["Hf", 0.1088, 0.1386, 0.9215], ["Ga", 0.3155, 0.9899, 0.6068], ["Hf", 0.59, 0.1065, 0.549], ["O", 0.8302, 0.8213, 0.6652], ["Hf", 0.3938, 0.3784, 0.536], ["O", 0.1804, 0.4879, 0.868], ["O", 0.3806, 0.3734, 0.8463], ["O", 0.7626, 0.1286, 0.7792], ["Ga", 0.3797, 0.5025, 0.6539], ["O", 0.6929, 0.6767, 0.7242], ["O", 0.4743, 0.782, 0.5534], ["O", 0.905, 0.8976, 0.4771]]}, "structure_after_r2scan": {"lattice_angstrom": [[11.115, 0.0, 0.0], [0.0, 11.115, 0.0], [0.0, 0.0, 30.605]], "sites_fractional": [["Ga", 0.0185, 0.0034, 0.4479], ["Ga", 0.2414, 0.2269, 0.4541], ["Ga", 0.9949, 0.4604, 0.4654], ["Ga", 0.2598, 0.7616, 0.4534], ["Ga", 0.4924, 0.9821, 0.4458], ["Ga", 0.7531, 0.266, 0.457], ["Ga", 0.5288, 0.5079, 0.4468], ["Ga", 0.7372, 0.7465, 0.4575], ["P", 0.1271, 0.3698, 0.4136], ["As", 0.3843, 0.1328, 0.4066], ["P", 0.1312, 0.8709, 0.4056], ["As", 0.3759, 0.6224, 0.4095], ["P", 0.6417, 0.3778, 0.4047], ["As", 0.875, 0.1306, 0.4108], ["P", 0.633, 0.8714, 0.4071], ["As", 0.8881, 0.6236, 0.4182], ["Ga", 0.0036, 0.2504, 0.3641], ["Ga", 0.251, 0.0027, 0.3628], ["Ga", 0.0033, 0.7466, 0.3648], ["Ga", 0.2441, 0.4992, 0.3647], ["Ga", 0.5124, 0.2574, 0.3621], ["Ga", 0.7499, 0.0047, 0.3635], ["Ga", 0.5037, 0.7495, 0.3629], ["Ga", 0.7598, 0.5097, 0.3642], ["P", 0.125, 0.125, 0.3178], ["As", 0.375, 0.375, 0.3178], ["P", 0.125, 0.625, 0.3178], ["As", 0.375, 0.875, 0.3178], ["P", 0.625, 0.125, 0.3178], ["As", 0.875, 0.375, 0.3178], ["P", 0.625, 0.625, 0.3178], ["As", 0.875, 0.875, 0.3178], ["Ga", 0.0044, 0.0, 0.2724], ["Ga", 0.2456, 0.25, 0.2724], ["Ga", 0.0044, 0.5, 0.2724], ["Ga", 0.2456, 0.75, 0.2724], ["Ga", 0.5044, 0.0, 0.2724], ["Ga", 0.7456, 0.25, 0.2724], ["Ga", 0.5044, 0.5, 0.2724], ["Ga", 0.7456, 0.75, 0.2724], ["P", 0.125, 0.375, 0.227], ["As", 0.375, 0.125, 0.227], ["P", 0.125, 0.875, 0.227], ["As", 0.375, 0.625, 0.227], ["P", 0.625, 0.375, 0.227], ["As", 0.875, 0.125, 0.227], ["P", 0.625, 0.875, 0.227], ["As", 0.875, 0.625, 0.227], ["Ga", 0.0044, 0.25, 0.1816], ["Ga", 0.2456, 0.0, 0.1816], ["Ga", 0.0044, 0.75, 0.1816], ["Ga", 0.2456, 0.5, 0.1816], ["Ga", 0.5044, 0.25, 0.1816], ["Ga", 0.7456, 0.0, 0.1816], ["Ga", 0.5044, 0.75, 0.1816], ["Ga", 0.7456, 0.5, 0.1816], ["P", 0.125, 0.125, 0.1362], ["As", 0.375, 0.375, 0.1362], ["P", 0.125, 0.625, 0.1362], ["As", 0.375, 0.875, 0.1362], ["P", 0.625, 0.125, 0.1362], ["As", 0.875, 0.375, 0.1362], ["P", 0.625, 0.625, 0.1362], ["As", 0.875, 0.875, 0.1362], ["Ga", 0.9971, 0.0072, 0.0903], ["Ga", 0.25, 0.2435, 0.09], ["Ga", 0.0036, 0.5015, 0.0915], ["Ga", 0.2443, 0.7479, 0.0913], ["Ga", 0.5038, 0.005, 0.0903], ["Ga", 0.737, 0.2542, 0.0883], ["Ga", 0.4997, 0.5019, 0.0896], ["Ga", 0.7471, 0.7476, 0.0909], ["P", 0.1236, 0.372, 0.05], ["As", 0.3818, 0.1247, 0.0391], ["P", 0.1207, 0.8747, 0.0478], ["As", 0.3653, 0.6223, 0.0445], ["P", 0.607, 0.3729, 0.0402], ["As", 0.8622, 0.1277, 0.042], ["P", 0.6213, 0.8748, 0.048], ["As", 0.8735, 0.6202, 0.0432], ["Ga", 0.008, 0.2519, 0.0037], ["Ga", 0.2288, 0.0055, 0.0029], ["Ga", 0.9852, 0.7715, 0.0033], ["Ga", 0.2535, 0.4721, 0.0017], ["Ga", 0.4647, 0.2767, 0.9851], ["Ga", 0.7515, 0.9745, 0.0002], ["Ga", 0.4949, 0.7563, 0.0042], ["Ga", 0.7098, 0.5237, 0.0026], ["O", 0.8006, 0.1969, 0.8747], ["Ga", 0.3746, 0.8909, 0.5232], ["Hf", 0.3006, 0.6046, 0.7575], ["Hf", 0.6332, 0.6509, 0.5436], ["O", 0.0839, 0.2238, 0.8635], ["O", 0.522, 0.2559, 0.5691], ["O", 0.4552, 0.7126, 0.7568], ["Hf", 0.1262, 0.4481, 0.5939], ["Hf", 0.8681, 0.6953, 0.6165], ["O", 0.7462, 0.4353, 0.6566], ["O", 0.4351, 0.6413, 0.6287], ["O", 0.6804, 0.6794, 0.8168], ["O", 0.5053, 0.9969, 0.5068], ["O", 0.2648, 0.7463, 0.516], ["Hf", 0.8337, 0.3598, 0.9112], ["Hf", 0.3844, 0.3239, 0.7749], ["Ga", 0.1585, 0.1285, 0.5347], ["O", 0.5, 0.5732, 0.8923], ["O", 0.9855, 0.0715, 0.807], ["Ga", 0.4644, 0.8636, 0.7321], ["O", 0.278, 0.3942, 0.6343], ["O", 0.2808, 0.2446, 0.5134], ["Hf", 0.895, 0.8621, 0.912], ["O", 0.3061, 0.8281, 0.6152], ["O", 0.4668, 0.2095, 0.8215], ["O", 0.4162, 0.0154, 0.7517], ["O", 0.8519, 0.3816, 0.4855], ["O", 0.7652, 0.4439, 0.8562], ["Hf", 0.5937, 0.5917, 0.769], ["Hf", 0.3493, 0.5528, 0.8613], ["O", 0.8324, 0.2919, 0.5846], ["Hf", 0.8394, 0.6025, 0.8519], ["O", 0.5469, 0.2421, 0.7459], ["Ga", 0.9537, 0.1762, 0.5857], ["O", 0.1257, 0.1382, 0.9891], ["Hf", 0.1333, 0.3615, 0.8248], ["Ga", 0.6313, 0.6159, 0.9225], ["O", 0.2319, 0.4427, 0.7747], ["O", 0.5226, 0.3994, 0.6472], ["O", 0.2721, 0.0088, 0.5526], ["O", 0.4768, 0.8442, 0.869], ["O", 0.2752, 0.5959, 0.6917], ["O", 0.2339, 0.2123, 0.7957], ["O", 0.4945, 0.985, 0.6012], ["Ga", 0.7987, 0.144, 0.671], ["O", 0.0139, 0.6915, 0.6655], ["O", 0.933, 0.5689, 0.799], ["Hf", 0.2343, 0.0038, 0.719], ["O", 0.6745, 0.7271, 0.6065], ["O", 0.2664, 0.6822, 0.8174], ["O", 0.6278, 0.6185, 0.477], ["Hf", 0.6228, 0.3583, 0.7041], ["O", 0.0332, 0.469, 0.5274], ["Hf", 0.3311, 0.6481, 0.5672], ["Ga", 0.8717, 0.444, 0.7671], ["O", 0.2718, 0.0894, 0.6538], ["O", 0.991, 0.0108, 0.9051], ["Hf", 0.1195, 0.7857, 0.8125], ["O", 0.1376, 0.5348, 0.9672], ["O", 0.5724, 0.8664, 0.6855], ["Ga", 0.9512, 0.9423, 0.6662], ["O", 0.3491, 0.3782, 0.9676], ["O", 0.2629, 0.4773, 0.5511], ["O", 0.867, 0.8709, 0.9793], ["Ga", 0.9092, 0.4192, 0.6666], ["O", 0.0229, 0.7563, 0.9438], ["O", 0.4766, 0.473, 0.7227], ["O", 0.7194, 0.2624, 0.9481], ["O", 0.1825, 0.6215, 0.6082], ["O", 0.3137, 0.2738, 0.717], ["O", 0.6115, 0.043, 0.8496], ["Hf", 0.6509, 0.3431, 0.6069], ["O", 0.9222, 0.089, 0.6359], ["O", 0.9844, 0.275, 0.9434], ["O", 0.0954, 0.1421, 0.7157], ["O", 0.1073, 0.9096, 0.6782], ["O", 0.1091, 0.2457, 0.5799], ["O", 0.6285, 0.9064, 0.7758], ["Hf", 0.6392, 0.8488, 0.8446], ["O", 0.4389, 0.5127, 0.802], ["O", 0.977, 0.3213, 0.7842], ["O", 0.8093, 0.9236, 0.8544], ["O", 0.9942, 0.062, 0.5456], ["Ga", 0.8356, 0.0793, 0.8352], ["O", 0.4184, 0.8364, 0.9615], ["O", 0.1967, 0.902, 0.8544], ["Hf", 0.9406, 0.1623, 0.7511], ["O", 0.313, 0.8472, 0.7018], ["O", 0.657, 0.2074, 0.6563], ["O", 0.9451, 0.5111, 0.6095], ["Hf", 0.2042, 0.2547, 0.6694], ["O", 0.6767, 0.4651, 0.5604], ["Hf", 0.8675, 0.9167, 0.539], ["Hf", 0.5203, 0.8084, 0.6249], ["Ga", 0.9828, 0.6673, 0.726], ["Ga", 0.3898, 0.2268, 0.8762], ["O", 0.9012, 0.7927, 0.7509], ["Hf", 0.7458, 0.8378, 0.7239], ["Hf", 0.1637, 0.0727, 0.8277], ["O", 0.9333, 0.5111, 0.7161], ["O", 0.4727, 0.5466, 0.5457], ["Hf", 0.5758, 0.0951, 0.7863], ["O", 0.7356, 0.4952, 0.9435], ["O", 0.1345, 0.6961, 0.7506], ["O", 0.8494, 0.0237, 0.7112], ["O", 0.7089, 0.9923, 0.9414], ["O", 0.6734, 0.1835, 0.4989], ["O", 0.9915, 0.7431, 0.8599], ["O", 0.4883, 0.2055, 0.9248], ["Hf", 0.0939, 0.6093, 0.9142], ["O", 0.7059, 0.4432, 0.7566], ["O", 0.9392, 0.5212, 0.9008], ["Hf", 0.1947, 0.7406, 0.6612], ["O", 0.1635, 0.9447, 0.775], ["O", 0.1305, 0.1084, 0.4741], ["O", 0.8491, 0.2735, 0.707], ["O", 0.7386, 0.7329, 0.8957], ["O", 0.7244, 0.8069, 0.5141], ["O", 0.4493, 0.3886, 0.4758], ["O", 0.3628, 0.8876, 0.4621], ["O", 0.8242, 0.6292, 0.5531], ["Hf", 0.86, 0.4536, 0.549], ["Hf", 0.6574, 0.1353, 0.9105], ["O", 0.7476, 0.0246, 0.5675], ["O", 0.9472, 0.8238, 0.5866], ["Hf", 0.3278, 0.8552, 0.9075], ["O", 0.2195, 0.9728, 0.944], ["O", 0.6099, 0.6517, 0.9811], ["O", 0.2664, 0.6863, 0.9031], ["O", 0.0548, 0.3515, 0.6535], ["O", 0.2712, 0.113, 0.8823], ["Hf", 0.1097, 0.1286, 0.9234], ["Ga", 0.3281, 0.9954, 0.6092], ["Hf", 0.5988, 0.0957, 0.547], ["O", 0.8254, 0.8329, 0.6627], ["Hf", 0.4041, 0.3709, 0.5346], ["O", 0.1553, 0.5071, 0.8621], ["O", 0.3224, 0.3666, 0.8549], ["O", 0.761, 0.1313, 0.783], ["Ga", 0.3949, 0.5016, 0.6623], ["O", 0.6856, 0.6749, 0.7232], ["O", 0.4789, 0.7761, 0.5551], ["O", 0.9305, 0.8998, 0.4802]]}, "definitions": "The barrier for holes is the channel's valence edge less the insulator's, and that for electrons is the insulator's conduction edge less the channel's. By our own rule, the glass's valence edge passes over one filled level for every 20 anions, which in oxides usually puts it 0.2 to 0.7 eV under the highest, and with nitrogen can put it further. Its conduction edge passes over up to as many empty levels that are spread over fewer than ten atoms.", "run_times": ["r²SCAN and HSE06 on the channel's crystal in our DFT code (8 atoms): 49 s on 16 vCPUs (AMD EPYC).", "melt, quench and vibrations of the glass with PET-MAD, 6 runs (114 atoms): 1,248 to 3,515 s each on 4 vCPUs (AMD EPYC, Intel Xeon).", "r²SCAN relaxation of the glass in our DFT code, 6 runs (114 atoms): 141 to 385 s each on 16 vCPUs (AMD EPYC).", "levels of the glass in our DFT code, once with HSE06 and twice with dielectric-dependent PBE0, 6 runs (114 atoms): 635 to 1,113 s each on 16 vCPUs (AMD EPYC, Intel Xeon).", "melt and quench of the insulator on the channel with PET-MAD, 10 runs (231 atoms): 553 to 1,708 s each on 16 vCPUs (AMD EPYC, Intel Xeon).", "r²SCAN relaxation of the stack in our DFT code, 10 runs (231 atoms): 288 to 601 s each on 16 vCPUs (AMD EPYC, Intel Xeon)."]}